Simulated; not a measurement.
{"formula": "ScNb2O6", "space_group": "P2_1/c", "property": "vacancy", "of": {"defect": "Nb vacancy", "charge": 0}, "method": {"name": "r²SCAN supercell, relaxed in a fixed cell", "program": "dft", "known_error": "In 25 pure metals the vacancy's energy was 0.3 eV from the measured one on average and up to 1.1 eV off; no alloy or metallic compound was checked, and of magnetic compounds only two oxides, whose O vacancies were 0.3 and 0.9 eV too high."}, "notes": ["It is in a ferromagnetic supercell of 72 atoms that repeats every 9.5 Å.", "In the compound the chemical potential of Nb is at most its element's, and wherever it is lower, the vacancy costs less by as much.", "The remaining notes are on the crystal's structure and ground state.", "Without a U, r²SCAN can turn an insulating oxide or halide with moments into a metal.", "r²SCAN can give a metal moments that are too large, or that the real one lacks, and can choose the wrong order."], "caution": "Some of these results are doubtful; see the notes after them.", "values": {"formation_energy_with_its_atom_put_in_its_element_eV": 2.27, "the_same_with_no_atom_moved_eV": 8.07, "element_as": "bcc Nb (space group Im-3m)", "change_of_net_moment_muB": null}, "structure": {"cell": {"a": 7.879, "b": 4.77, "c": 5.701, "beta": 94.07}, "sites": [["Sc", "2a", 0, 0, 0], ["Nb", "4e", 0.3274, 0.0049, 0.3434], ["O", "4e", 0.1099, 0.1883, 0.3058], ["O", "4e", 0.244, 0.7057, 0.5552], ["O", "4e", 0.4377, 0.1971, 0.6391]], "relaxed_in": "r²SCAN", "starting_structure": "a calculated one from the Open Quantum Materials Database"}, "ground_state": {"method": "r²SCAN", "program": "dft", "energy_above_hull_meV_per_atom": 46, "magnetic_order": "ferromagnetic", "kind_of_order_is_decided_in_this_method": false}, "notes_on_the_results": {"notes": ["Relaxing moves the nearest atoms: 6 O by 0.09 to 0.25 Å outwards.", "It changes the crystal's net moment by −5.53 μB. The supercell loses most of its net moment, so a lone defect's effect on the moment may be very different.", "The vacancy is set against the supercell relaxed without it, which lies 0.19 eV under the undistorted crystal. A learned potential (PET-OMat) gave DFT its first guess, and found no other low minimum by pushing the atoms around this vacancy.", "The remaining notes are on the crystal's structure and ground state.", "The magnetic order is undecided, since the lowest states are too close to rank with confidence."]}, "run_times": {"this_property": ["The learned potential PET-OMat, relaxations of a supercell with a vacancy (71 atoms, 1 defect position): 88 s on 16 vCPUs (AMD EPYC).", "r²SCAN relaxation in a fixed cell, 2 runs (24 k-points, spin-polarised): 3.1 min (71 atoms, 7 steps) and 4.0 min (72 atoms, 10 steps) on 16 vCPUs (AMD EPYC).", "r²SCAN single point, 5 runs (spin-polarised): from 12 s (18 atoms, 96 k-points) to 11 min (71 atoms, 180 k-points) on 16 vCPUs (AMD EPYC), summing to 23 min.", "Together these used 8.5 vCPU-hours.", "Its runs, timed or not, include those on the perfect crystal, but not any shared ones behind its element's energy."]}}